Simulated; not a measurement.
{"formula": "CsMn2V2O7Cl", "space_group": "Pma2", "property": "effective masses", "method": {"name": "r²SCAN+U without spin–orbit coupling or phonons, as the bare bands' conductivity masses, averaged over each edge's carriers at 300 K", "program": "The DFT code and BoltzTraP2 26.3.1"}, "notes": ["A carrier's mass is the harmonic mean over directions.", "The distance to the next band is the least at one k-point, among the states within 0.1 eV of the edge.", "The masses are averaged over magnetic domains.", "The moments are held in their order, which a real crystal may have lost at 300 K. Another order, even of nearly the same energy, can halve or double a heavy mass.", "Values are capped at 50 mₑ. A heavier mass is only rough, and the interpolation's noise can make it far too light.", "These masses can depend strongly on the U, and with the same U two codes differed by a quarter in one of our tests. Real carriers in such a crystal may hop as small polarons, which are left out.", "The remaining notes are on the crystal's structure and ground state.", "In our tests on oxides of divalent Mn or Ni, the gap in r²SCAN with a U was mostly too narrow, by up to 1.8 eV.", "r²SCAN+U can choose the wrong magnetic order, or give one to a crystal that really has none."], "caution": "Some of these results are doubtful; see the notes after them.", "values": {"electron_mass_mₑ": 25, "electron_masses_by_direction_mₑ": {"along a": 21, "along c": 22, "along b": 37}, "electron_density_of_states_mass_mₑ": 11, "effective_density_of_conduction_states_at_300_K_per_cm3": 9.5e+20, "distance_to_the_next_conduction_band_of_its_spin_eV": 0.0, "hole_mass_mₑ": 8.1, "hole_masses_by_direction_mₑ": {"along b": 5.3, "along c": 5.8, "along a": "over 50"}, "hole_density_of_states_mass_mₑ": 9.8, "effective_density_of_valence_states_at_300_K_per_cm3": 7.7e+20, "distance_to_the_next_valence_band_of_its_spin_eV": 0.0}, "structure": {"cell": {"a": 14.924, "b": 5.546, "c": 5.311}, "sites": [["Cs", "2c", 0.25, 0.0393, 0], ["Mn", "2a", 0, 0, 0.4132], ["Mn", "2b", 0, 0.5, 0.0308], ["V", "4d", 0.1366, 0.5178, 0.5061], ["O", "2c", 0.25, 0.4246, 0.4539], ["O", "4d", 0.0688, 0.3259, 0.3379], ["O", "4d", 0.1139, 0.5027, 0.815], ["O", "4d", 0.1203, 0.8006, 0.4036], ["Cl", "2a", 0, 0, 0.8958]], "relaxed_in": "r²SCAN+U (U = 1.7 eV on Mn and 1 eV on V)", "starting_structure": "a calculated one from the Materials Project"}, "ground_state": {"method": "r²SCAN+U", "program": "dft", "energy_above_hull_meV_per_atom": 3, "magnetic_order": "antiferromagnetic"}, "notes_on_the_results": {"notes": ["Holes: 5.31 mₑ along b, 5.85 along c and 94 along a, with a harmonic mean of 8.11. Their density-of-states mass, with all bands and valleys, is 9.80 mₑ. At the edge's own wavevector, the next band of its spin lies 0.01 eV lower. Among the states within 0.1 eV of the edge, that vertical distance falls to zero.", "The magnetic cell is twice as large as the crystal's primitive cell. That folds the bands, so the next band can be the same one, brought from another wavevector."], "on_the_method": {"known_error": "We have no test on magnets or on bands as narrow as its electrons' and holes', whose masses depend strongly on the functional and the U, and whose real carriers often hop as small polarons."}}, "run_times": {"this_property": ["r²SCAN+U single point with band energies, 7 runs (52 atoms, 48 k-points, spin-polarised): from 69 s (bands at 1 k-point) to 7.6 min (bands at 160 k-points) on 16 vCPUs (AMD EPYC), summing to 39 min.", "BoltzTraP2, band interpolation and Boltzmann transport (52 atoms, 32 bands, 161 irreducible k-points): 4 s on 4 vCPUs (AMD EPYC).", "Together these used 11 vCPU-hours."]}}